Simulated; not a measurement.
{"formula": "Li2UPuN4", "space_group": "I-4m2", "property": "band gap", "method": {"name": "HSE06, without phonons or spin–orbit coupling", "program": "dft", "known_error": "We have no test on such magnets, and in our tests on four magnetic dioxides of actinides HSE06 missed the measured gap by 0.3 eV on average."}, "notes": ["The least direct gap is taken within one spin.", "Spin–orbit coupling, which is left out, splits a partly filled f shell, and may change this gap markedly.", "Coordinates of k are in the reciprocal axes of the conventional cell.", "The remaining notes are on the crystal's structure and ground state.", "A partly filled 5f shell has several states in r²SCAN, and a calculation can end in one that is up to 0.1 eV per atom above the lowest, with another gap and another ranking of the magnetic orders. In our tests against measurement, r²SCAN bound U₂N₃ too strongly, by 0.12 to 0.15 eV per atom, though it had UN's formation energy right.", "r²SCAN puts the filled 5f levels of plutonium too high and the empty ones too low, so the real gap may be much wider than r²SCAN's.", "r²SCAN can choose the wrong magnetic order, or give one to a crystal that really has none."], "caution": "The crystal's structure or ground state is in some doubt; see the notes after the results.", "structure": {"cell": {"a": 4.359, "c": 11.11}, "sites": [["Li", "2a", 0, 0, 0], ["Li", "2c", 0, 0.5, 0.25], ["U", "2b", 0, 0, 0.5], ["Pu", "2d", 0, 0.5, 0.75], ["N", "4e", 0, 0, 0.3033], ["N", "4f", 0, 0.5, 0.5308]], "relaxed_in": "r²SCAN", "starting_structure": "a calculated one from the Alexandria database"}, "values": {"band_gap_eV": 1.96, "gap_type": "indirect", "valence_top_at": "zone-boundary point k = (0.5, 0.5, 0)", "conduction_bottom_at": "Γ", "least_direct_gap_eV": 2.3, "least_direct_gap_at": "zone-boundary point k = (0.5, 0, 0.5)", "band_gap_with_spin_orbit_eV": null}, "ground_state": {"method": "r²SCAN", "program": "dft", "energy_above_hull_meV_per_atom": 0, "band_gap_eV": 0.73, "band_gap_with_spin_orbit_eV": 0.52, "magnetic_order": "ferromagnetic", "kind_of_order_is_decided_in_this_method": false}, "notes_on_the_results": {"notes": ["Both edges belong to the majority spin.", "HSE06 with spin–orbit coupling isn't set up here for magnets. The change that the coupling makes in r²SCAN would leave a gap of 1.75 eV, but what it does to this partly filled shell there needn't hold in HSE06.", "The remaining notes are on the crystal's structure and ground state.", "The ground state's moments on plutonium are the spins alone, without the orbital moments that spin–orbit coupling brings. The real moments on plutonium, and their order, may be quite different, or they may vanish.", "The magnetic order is undecided, since an order that lay near or below parallel spins in rougher runs has no final run on this structure.", "A distortion to a lower symmetry strains the crystal by up to 0.2% and shifts atoms by up to 0.02 Å, which is averaged out in the structure that is given."]}, "run_times": {"this_property": ["HSE06 single point with band energies, 2 runs (8 atoms, 64 k-points, bands at 6 k-points, spin-polarised): 2.0 to 2.5 min each on 16 vCPUs.", "PBEsol+U single point, 2 runs (8 atoms, 36 k-points, spin-polarised): 11 to 82 s each on 4 vCPUs (Intel Xeon).", "PBEsol+U search for the lowest filling of the orbitals (8 atoms, 36 k-points, spin-polarised, light settings): 92 s on 4 vCPUs (Intel Xeon).", "Together these used 85 vCPU-minutes."]}}